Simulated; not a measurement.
{"material": "PdAl₂ with Fe on 1 of 7 Pd sites", "family": "alloyed compounds of solder joints and wire bonds", "design": {"compound": "PdAl2", "pad_additive": "Fe", "pad_percent": 10, "solder_additive": "none", "solder_percent": 10}, "formula": "Pd6FeAl14", "started_from": "a structure of the plain compound from a list of calculated crystals, which a learned potential may have relaxed", "space_group_of_that_start": "Fm-3m", "method": "r²SCAN, at 0 K, with the cell and atoms relaxed and without spin–orbit coupling", "check_against_measurements": {"summary": "For plain compounds the change of volume passed its check against diffraction, where differences between two missed by 1.6 percentage points (root mean square, 106 crystals), or 2.1 for those of Fe and Co (19). So did an additive's effect on it in alloys without Fe or Co, missing by 0.8 in 10 series. The heat was compared with calorimetry on 52 crystals, and on 11 additions, whose effects it missed by 3.7 kJ for each mole of atoms, against a bar of 2.5, and the energy above rivals is unchecked.", "properties": {"change of volume": {"bar": "missed, with an error in an additive's effect of 1.01 percentage points in alloys with Fe or Co, the only ones that missed, against a bar of 1 and 1.7 for predicting no change", "least_change_taken_as_resolved": "2.2 percentage points"}, "heat of reaction": {"bar": "missed, with an error in a change of 11 kJ for each mole of atoms, against a bar of 8 and 27 for predicting no change", "least_change_taken_as_resolved": "11.1 kJ/mol of atoms"}}}, "warnings": "The compound is in the lowest of the ordered structures that were tried, which isn't always the one that is known, and it may form only when hot or under pressure. Most measured compounds of Cu, Ni, Fe and Co give out more heat than is calculated, so a positive heat needn't mean that one doesn't form. The rivals are the elements and a list of binary compounds, calculated in the same way, with no solid solutions or ternary compounds. Phonons aren't tested.", "volume_change_on_forming_from_the_solid_elements_percent": 9.96, "heat_of_formation_kJ_per_mole_of_atoms": -52.31, "energy_above_its_rivals_kJ_per_mole_of_atoms": 7.5, "rivals_lowest_mixture_by_shares_of_the_atoms": {"Fe4Al13": 0.074, "FeAl6": 0.212, "Pd2Al3": 0.714}, "largest_move_of_an_atom_on_relaxing_angstrom": 0.07, "largest_strain_of_the_cells_shape_percent": 0.2, "passes_the_test_of_stability": true, "test_of_stability": "On relaxing, no atom moves by over 0.6 Å and the cell's shape strains by at most 12%. The crystal also lies at most 5 kJ for each mole of atoms above its rivals, or, if the compound without additives already lies above its own rivals, at most 5 kJ more than that.", "volume_cubic_angstrom_per_atom": 16.968, "density_g_per_cm3": 4.996, "structure_before_relaxing": {"cell_angstrom": [[5.5036, 3.1775, 3.3969], [-5.5036, 3.1775, 3.3969], [0.0, -6.3551, 3.3969]], "symbols": ["Al", "Al", "Fe", "Al", "Al", "Pd", "Al", "Al", "Pd", "Al", "Al", "Pd", "Al", "Al", "Pd", "Al", "Al", "Pd", "Al", "Al", "Pd"], "fractional_positions": [[0.32143, 0.03571, 0.89286], [0.96429, 0.10714, 0.67857], [-0.0, 0.0, 0.0], [0.46429, 0.60714, 0.17857], [0.10714, 0.67857, 0.96429], [0.14286, 0.57143, 0.28571], [0.60714, 0.17857, 0.46429], [0.25, 0.25, 0.25], [0.28571, 0.14286, 0.57143], [0.89286, 0.32143, 0.03571], [0.53571, 0.39286, 0.82143], [0.57143, 0.28571, 0.14286], [0.75, 0.75, 0.75], [0.39286, 0.82143, 0.53571], [0.42857, 0.71429, 0.85714], [0.03571, 0.89286, 0.32143], [0.67857, 0.96429, 0.10714], [0.71429, 0.85714, 0.42857], [0.17857, 0.46429, 0.60714], [0.82143, 0.53571, 0.39286], [0.85714, 0.42857, 0.71429]]}, "structure_after_relaxing": {"cell_angstrom": [[5.5077, 3.1799, 3.3909], [-5.5077, 3.1799, 3.3909], [0.0, -6.3598, 3.3909]], "symbols": ["Al", "Al", "Fe", "Al", "Al", "Pd", "Al", "Al", "Pd", "Al", "Al", "Pd", "Al", "Al", "Pd", "Al", "Al", "Pd", "Al", "Al", "Pd"], "fractional_positions": [[0.31251, 0.03451, 0.89564], [0.96549, 0.10436, 0.68749], [-0.0, 0.0, -0.0], [0.4638, 0.60737, 0.17767], [0.10436, 0.68749, 0.96549], [0.14329, 0.57142, 0.28607], [0.60737, 0.17767, 0.4638], [0.24302, 0.24302, 0.24302], [0.28607, 0.14329, 0.57142], [0.89564, 0.31251, 0.03451], [0.5362, 0.39263, 0.82233], [0.57142, 0.28607, 0.14329], [0.75698, 0.75698, 0.75698], [0.39263, 0.82233, 0.5362], [0.42858, 0.71393, 0.85671], [0.03451, 0.89564, 0.31251], [0.68749, 0.96549, 0.10436], [0.71393, 0.85671, 0.42858], [0.17767, 0.4638, 0.60737], [0.82233, 0.5362, 0.39263], [0.85671, 0.42858, 0.71393]]}, "additives_sites": "One ordered arrangement, the lowest that the learned potential PET-MAD found on relaxing candidates. It also gave the starting volume.", "moments_from_a_parallel_start_bohr_magnetons": [-0.01, -0.01, 1.87, 0.0, -0.01, -0.0, 0.0, -0.01, -0.0, -0.01, 0.0, -0.0, -0.01, 0.0, -0.0, -0.01, -0.01, -0.0, 0.0, 0.0, -0.0], "unused_percentage": "Where the design's additive is \"none\", nothing is added, and the percentage beside it has no effect.", "run_times": ["search of arrangements with the learned potential PET-MAD, 2 runs (21 atoms): 14 to 16 s each on 16 vCPUs (AMD EPYC).", "r²SCAN relaxation of the cell, 5 runs (21 atoms): 75 to 1,315 s each on 16 vCPUs (AMD EPYC, Intel Xeon)."]}